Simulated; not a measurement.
{"formula": "CeAuAl", "space_group": "Pnma", "property": "Bader charges", "method": {"name": "r²SCAN, with Bader's analysis of the density", "program": "our DFT code", "known_error": "In our tests on over 100 crystals, our DFT code's and VASP's mean charges of an element differed by 0.01 e in the median, and by about 0.3 e at most, in perchlorates, where our DFT code's match a calculation with all the electrons."}, "notes": ["A Bader charge is not an oxidation state: in a salt it's usually smaller, and in an alloy it also counts how the atoms share the space.", "Our own script averages the atoms' charges, and gives any maximum of the density on a bond between two like atoms of a non-metal or metalloid to those atoms.", "Electrons between the atoms, as in an electride, count as an atom's unless the density has a maximum there.", "The values leave out spin–orbit coupling.", "The remaining notes are on the crystal's structure and ground state.", "r²SCAN leaves the 4f electron of trivalent Ce at the Fermi level, which can make an insulator a metal. A partly filled 4f shell has several states in r²SCAN, and a calculation can end in one that is up to 0.1 eV per atom above the lowest.", "r²SCAN can give a metal moments that are too large, or that the real one lacks, and can choose the wrong order."], "caution": "The crystal's structure or ground state is in some doubt; see the notes after the results.", "structure": {"cell": {"a": 7.574, "b": 4.596, "c": 7.733}, "sites": [["Ce", "4c", 0.0099, 0.25, 0.1954], ["Au", "4c", 0.2978, 0.25, 0.9084], ["Al", "4c", 0.172, 0.25, 0.5815]], "relaxed_in": "r²SCAN", "starting_structure": "a calculated one from the Materials Project"}, "values": {"mean_charges_e": {"Ce": 1.44, "Au": -2.43, "Al": 0.99}, "mean_basin_volumes_Å3": {"Ce": 21.7, "Au": 32.5, "Al": 13.1}}, "ground_state": {"method": "r²SCAN", "program": "our DFT code", "energy_above_hull_meV_per_atom": 0, "magnetic_order": "ferromagnetic", "kind_of_order_is_decided_in_this_method": false}, "notes_on_the_results": {"notes": ["The remaining notes are on the crystal's structure and ground state.", "Learned potentials relaxed some other structures of this formula and put them higher, and DFT didn't calculate them, so one may still be lower.", "The magnetic order is undecided, since the lowest states are too close to rank with confidence."]}, "run_times": {"this_property": ["Our DFT code, r²SCAN single point with Bader charges (12 atoms, 384 k-points, spin-polarised): 2.2 min on 16 vCPUs (AMD EPYC)."]}}